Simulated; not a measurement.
{"subject": "Segregation of C in place of Si to the coincidence interface of Si-terminated NiSi2(111) with Si-terminated 3C-SiC(111)", "series": ["Guests in place of Si at the coincidence interface of Si-terminated NiSi2(111) with Si-terminated 3C-SiC(111), in which the guest changes", "C in place of Si at the interfaces of NiSi2 (fluorite), in which the other material or the faces that meet changes"], "method": "Plane-wave PAW r²SCAN, at a cutoff of 480 eV, with no spin–orbit coupling, zero-point energy or entropy. The periodic cell has 212 sites and one guest for every 1.13 nm² of the interface, 11.4 Å from its images. Its size is fixed, and its second interface, whose atoms are held, is 12.8 Å away across the NiSi2. The learned potential PET-MAD proposed forms at the interface from 59 starts. r²SCAN relaxed 7 of those forms, mostly the likeliest to be lowest. The perfect crystal, in a cell of 96 sites, was searched likewise. Throughout, the perfect crystal included, the guest replaces one Si atom. It may prefer another sort of site, which isn't compared here. A guest beside a vacancy wasn't tried, and a large one may lie lower there. Nor was it tried on the sites of the SiC or inside that, where it may lie lower. Relaxations ran to 0.015 eV/Å, looser than the program's default, on 4 k-points with a Gaussian smearing of 0.25 eV. Each energy is a single point on 24 k-points, at a smearing of 0.15 eV, with a search for lower electronic states, extrapolated to no smearing. In those the program solves a few k-points and interpolates to the rest, which isn't its default, and the search's trials take a coarser mesh. The other cells' meshes are about as dense. The other methods are such single points on r²SCAN's lowest structures, scaled to their own volume of NiSi2: PBEsol (390 eV, lengths × 1.0007) and RPBE (390 eV, lengths × 1.0174). Neighbours are an element's atoms up to 1.25 times as far as its nearest. A segregation energy is a form's energy less that of the guest's lowest form in the perfect crystal, so a negative one means that the interface binds it. Whether the guest would dissolve or precipitate isn't tested.", "known_errors": "In our tests on 6 cases at interfaces, twice the area moved the lowest segregation energy by 0.04 eV on average (8% of the mean size, and at most 0.11 eV), and the change in the work of separation by 0.07 eV on average (8% of the mean size, and at most 0.18 eV). Harder searches on other potentials found a form over 0.05 eV lower, in the bulk or at the interface, in none of 20 random cases, and on the faces in 4 of 20. None of those tests had a compound wire or SiO2. ", "lab_check": "Too few measurements could be compared to pass or fail our segregation energies at interfaces. Against the only one, a loosely measured enthalpy at Al's interface with Al₂O₃, r²SCAN bound the guest too weakly, by 57% of the measured size.", "clean_interface": {"method": "r²SCAN", "surface_cells_of_wire_and_partner": [9, 13], "angle_between_their_shortest_lattice_vectors_deg": 13.9, "wire_strain_percent": 0, "partner_principal_strains_percent": [2.9, 2.9], "wire_thickness_A": 12.8, "partner_thickness_A": 10.1, "wire_atoms_in_a_full_layer": 27, "wire_atoms_added_at_the_interface": 0, "wires_outer_layers": [{"atoms": 27, "spacing_from_the_partners_first_layer_A": 2.88}], "pairs_across_the_interface": {"Ni-C": {"shortest_A": 3.58}, "Ni-Si": {"shortest_A": 2.62, "within_2.82_A": {"pairs_per_nm2": 2.7, "mean_A": 2.62}}, "Si-C": {"shortest_A": 3.05}, "Si-Si": {"shortest_A": 2.33, "within_2.66_A": {"pairs_per_nm2": 8.8, "mean_A": 2.41}}}, "a_layer_of_the_wire": "It has 3 planes, over which its values are means. The outermost plane is 2.20 Å from the partner's first layer.", "work_of_separation_J_m2": 2.63, "work_of_adhesion_against_a_perfect_face_J_m2": 2.63, "work_of_parting_one_layer_within_the_wire_J_m2": 2.3, "found_by": "learned potentials' searches over translations and the number of the wire's formula units, with the lowest forms relaxed in r²SCAN. The orientation and termination were chosen, and the interface was kept sharp."}, "in_the_perfect_crystal": [{"form": "off its site, with one Si site left empty 2.1 Å away", "r²SCAN": {"site_without_the_guest": {"neighbours": "4 Ni at a mean 2.33 Å and 6 Si at a mean 2.69 Å", "Voronoi_volume_A3": 14.0}, "guest_off_that_site_A": 2.12, "guest_to_neighbours_A": {"Si": [1.85, 1.86, 1.94, 2.09], "Ni": [1.93]}, "guest_Voronoi_volume_A3": 9.2, "largest_move_of_the_host_A": 1.33, "guest_Bader_charge_e": -2.56}}], "at_the_interface": [{"form": "off its site, 0.7 Å from the plane, with one Si site left empty 2.1 Å away", "such_places_per_nm2": 2.65, "r²SCAN": {"site_without_the_guest": {"neighbours": "3 Ni at a mean 2.30 Å, 6 Si at a mean 2.71 Å and 3 C at a mean 3.29 Å", "Voronoi_volume_A3": 14.3}, "guest_off_that_site_A": 2.06, "guest_to_neighbours_A": {"Si": [1.86, 1.88, 1.91], "Ni": [1.89]}, "guest_Voronoi_volume_A3": 11.3, "largest_move_of_the_host_A": 0.45, "guest_Bader_charge_e": -2.35, "segregation_energy_eV": -1.7}}, {"form": "in place of Si, 0.9 Å from the plane", "such_places_per_nm2": 2.65, "r²SCAN": {"site_without_the_guest": {"neighbours": "3 Ni at a mean 2.36 Å, 4 Si at a mean 2.49 Å and 3 C at a mean 3.50 Å", "Voronoi_volume_A3": 14.9}, "guest_off_that_site_A": 0.62, "guest_to_neighbours_A": {"Si": [1.92, 1.92, 1.97], "Ni": [2.1, 2.29]}, "guest_Voronoi_volume_A3": 11.6, "largest_move_of_the_host_A": 0.81, "guest_Bader_charge_e": -2.16, "segregation_energy_eV": -1.32}}, {"form": "in place of Si, 1.1 Å from the plane", "such_places_per_nm2": 0.88, "r²SCAN": {"site_without_the_guest": {"neighbours": "3 Ni at a mean 2.31 Å and 4 Si at a mean 2.39 Å", "Voronoi_volume_A3": 13.5}, "guest_off_that_site_A": 0.56, "guest_to_neighbours_A": {"Si": [1.88, 1.9], "Ni": [2.03, 2.05]}, "guest_Voronoi_volume_A3": 11.2, "largest_move_of_the_host_A": 0.57, "guest_Bader_charge_e": -1.91, "segregation_energy_eV": -1.25}}, {"form": "off its site, 2.5 Å from the plane, with one Si site left empty 2.5 Å away", "such_places_per_nm2": 0.88, "r²SCAN": {"site_without_the_guest": {"neighbours": "4 Ni at a mean 2.33 Å and 6 Si at a mean 2.70 Å", "Voronoi_volume_A3": 14.0}, "guest_off_that_site_A": 2.51, "guest_to_neighbours_A": {"Si": [1.84, 1.85, 1.91], "Ni": [1.85]}, "guest_Voronoi_volume_A3": 10.7, "largest_move_of_the_host_A": 0.56, "guest_Bader_charge_e": -2.37, "segregation_energy_eV": -0.91}}, {"form": "in place of Si, 1.2 Å from the plane (the roomiest site)", "such_places_per_nm2": 2.65, "r²SCAN": {"site_without_the_guest": {"neighbours": "3 Ni at a mean 2.34 Å and 4 Si at a mean 2.56 Å", "Voronoi_volume_A3": 15.6}, "guest_off_that_site_A": 0.37, "guest_to_neighbours_A": {"Si": [1.96, 1.96, 2.41], "Ni": [2.08, 2.15]}, "guest_Voronoi_volume_A3": 12.7, "largest_move_of_the_host_A": 0.66, "guest_Bader_charge_e": -1.79, "segregation_energy_eV": -0.85}}, {"form": "in place of Si, 1.5 Å from the plane", "such_places_per_nm2": 2.65, "r²SCAN": {"site_without_the_guest": {"neighbours": "4 Ni at a mean 2.33 Å and 6 Si at a mean 2.68 Å", "Voronoi_volume_A3": 13.7}, "guest_off_that_site_A": 1.4, "guest_to_neighbours_A": {"Si": [1.8, 1.81], "Ni": [1.91, 1.92]}, "guest_Voronoi_volume_A3": 11.6, "largest_move_of_the_host_A": 0.66, "guest_Bader_charge_e": -1.97, "segregation_energy_eV": -0.46}}, {"form": "in place of Si, 1.5 Å from the plane (the tightest site)", "such_places_per_nm2": 0.88, "r²SCAN": {"site_without_the_guest": {"neighbours": "4 Ni at a mean 2.28 Å and 6 Si at a mean 2.65 Å", "Voronoi_volume_A3": 13.2}, "guest_off_that_site_A": 1.24, "guest_to_neighbours_A": {"Si": [2.05, 2.05, 2.06], "Ni": [2.14, 2.15, 2.15]}, "guest_Voronoi_volume_A3": 11.7, "largest_move_of_the_host_A": 0.11, "guest_Bader_charge_e": -1.65, "segregation_energy_eV": 0.16}}], "lowest_form": {"segregation_energy_eV": {"r²SCAN": -1.7, "PBEsol": -1.64, "RPBE": -1.76}, "agreement": "The methods agree on the sign. In r²SCAN, PBEsol and RPBE the interface binds the guest. They span 0.12 eV, or 7% of the largest."}, "cohesion": {"method": "The cell is parted between its two materials by 13 Å of vacuum, with a dipole correction, and relaxed. The change in the work of separation is the guest's energy on the faces less that in its lowest form at the interface (Rice and Wang's measure), so a positive one strengthens it and a negative one embrittles it. This is ideal brittle parting, with no plasticity, and it matters only as far as the guest gathers there. r²SCAN relaxed 7 of the potential's forms on the faces. The two materials stay joined at the cell's second interface.", "lab_check": "This sort missed its lab check, of the sign of a guest's effect on adhesion. With the guest in the lowest form that counted on either face, r²SCAN (in some cases r²SCAN+rVV10) had the right sign in 12 of 13 cases where it lowers a measured adhesion, and in 6 of 11 where it raises one (3 of 11 before we found values on oxides' faces unsound, and stopped counting them). With the guest kept on the wire's face those were 9 of 13 and 9 of 11. Most of the measurements are loose, and a bare face can be far more reactive than a real one.", "doubts": ["Some of these results are doubtful; see the notes after them."], "with_the_guest_on_the_face_of_the_wire": {"form": "1.5 Å beneath the outermost plane of the face of NiSi2, with one Si site left empty 2.1 Å away", "r²SCAN": {"site_without_the_guest": {"neighbours": "4 Ni at a mean 2.33 Å and 6 Si at a mean 2.66 Å", "Voronoi_volume_A3": 13.7}, "guest_off_that_site_A": 2.15, "guest_to_neighbours_A": {"Si": [1.81, 1.85, 1.86], "Ni": [1.86]}, "guest_Voronoi_volume_A3": 11.6, "largest_move_of_the_host_A": 0.86, "guest_Bader_charge_e": -2.39, "change_in_work_function_eV": 0.24, "segregation_energy_eV": -0.24}, "change_in_work_of_separation_eV_per_guest": {"r²SCAN": 1.46, "PBEsol": 1.33, "RPBE": 1.28}}, "with_the_guest_on_the_face_of_the_other_material": {"form": "0.8 Å beyond the outermost plane of the face of SiC, with one Si site left empty on the other face", "r²SCAN": {"site_without_the_guest": {"neighbours": "3 Ni at a mean 2.31 Å and 3 Si at a mean 2.60 Å"}, "guest_to_neighbours_A": {"C": [1.66], "Si": [1.95, 1.95, 1.95]}, "largest_move_of_the_host_A": 0.3, "guest_Bader_charge_e": -1.66, "change_in_work_function_eV": -0.96}}, "notes_on_the_results": {"doubts": ["In r²SCAN, PBEsol and RPBE, on the faces, the cell without the guest is magnetic, and the guest can change its moments.", "The clean NiSi2 parts more easily within itself, so this isn't where the joint would break, and its own atoms may also gain by staying on the other face."]}}, "structure": {"about": "The lowest form at the interface, relaxed in r²SCAN, in Å, from the guest outwards. The interface is normal to z.", "cell": [[11.424, 0.0, 0.0], [-5.712, 9.894, 0.0], [0.0, 0.0, 22.908]], "atoms": "C 0.00 0.00 0.00; Si 0.51 -0.02 1.79; Si -1.84 -0.32 -0.20; Ni 0.53 1.28 -1.28; Si 0.47 -1.12 -1.48; Si -1.45 2.19 -0.43; C -1.17 0.47 2.55; Ni -1.61 -2.19 -1.40; C 1.01 -1.79 2.40; C 1.88 1.25 2.30; Si -2.48 -0.80 1.96; Si 0.24 -3.28 -0.44; Si -1.62 2.22 1.91; Ni 2.39 -2.35 -0.86; Si 0.70 3.39 -0.46; Si -0.27 -3.12 1.85; Si 0.37 1.29 -3.49; Ni -3.40 1.25 -1.13; Si 1.37 3.06 1.81; Si 2.36 2.32 -1.94; Si 2.72 -2.33 1.66; Si -3.48 -0.96 -1.90; Si 3.67 0.76 1.59; C -2.03 -2.59 2.48; Ni 0.38 -1.01 -4.07; C -0.37 3.57 2.46; Ni 4.10 1.18 -0.95; Si -1.58 -2.13 -3.58; Si 2.28 -2.10 -3.21; Si 4.11 -1.00 -1.66; Si -1.17 0.47 4.39; Si -3.38 -3.27 -0.45; Ni -1.35 4.44 -1.11; Si 1.02 -1.81 4.31; C 4.08 -1.06 2.28; Si 1.90 1.23 4.25; C -4.26 -0.38 2.49; Si -3.37 1.25 -3.43; C -3.41 2.65 2.45; Si -1.47 -4.31 -2.03; Si -3.48 3.58 -0.45; C -0.72 -1.32 4.96; Si -1.55 0.08 -4.96; C 0.17 1.76 4.90; Ni -1.53 2.32 -4.43; Si -4.74 1.35 1.87; Ni 2.38 4.53 -1.39; Si 2.41 -4.37 -1.88; Si 2.23 0.10 -4.85; Si -5.34 0.30 -0.28; Si -3.38 -3.81 1.86; Ni 2.36 2.32 -4.31; C 2.35 -0.53 4.89; Si 4.17 1.18 -3.31; Si -2.04 -2.59 4.37; C 0.13 -4.92 2.43; Si 4.36 -3.33 -0.30; Ni -3.51 -1.01 -4.22; Si -0.33 3.54 4.34; C 2.74 4.28 2.42; C 3.12 -4.12 2.41; Si -1.51 4.42 -3.43; C -2.95 0.93 4.94; Ni 4.15 -1.00 -4.08; Si 0.37 -3.17 -5.01; Si 4.08 -1.06 4.24; Si 0.40 3.41 -5.01; Si -4.27 -0.34 4.36; Si -5.37 2.28 -1.84; Si -3.83 4.41 1.83; Si -3.41 2.70 4.34; Si 2.31 4.50 -3.59; C 1.43 -3.59 4.94; Si 5.86 -1.61 1.71; Ni -1.53 -4.30 -4.38; C 3.20 2.49 4.92; Ni 2.28 -4.26 -4.21; Ni 6.11 -1.96 -0.86; Si 0.13 -4.89 4.34; Si 0.31 -1.03 -6.47; C -3.82 -2.10 4.97; Si 2.75 4.27 4.33; C -2.11 4.02 4.90; Si 3.17 -4.10 4.30; C -1.62 -4.37 4.95; Si -3.44 -3.20 -5.06; Si 4.89 -4.54 1.83; C 1.00 4.79 4.95; Si -3.45 3.42 -5.01; Si 0.17 1.77 6.78; Si -0.71 -1.30 6.85; Ni -5.31 4.51 -1.37; Si 6.04 -2.06 -3.26; Si 4.18 -3.20 -4.87; C -6.47 1.96 2.44; Ni -5.37 2.30 -4.20; C 4.50 -2.83 4.90; Si 2.35 -0.52 6.82; Si -1.57 2.28 -6.68; Si -5.37 0.12 -4.88; C 5.40 0.18 4.93; Si 2.29 2.28 -6.58; C 0.60 0.01 7.42; Si -2.93 0.94 6.80; Si -3.49 -1.05 -6.54; Ni 2.21 0.05 -7.16; Ni -1.61 -0.01 -7.33; C 6.27 -3.34 2.43; Si 4.14 -1.02 -6.41; Si 6.18 -4.23 -1.82; C -1.61 2.24 7.26; C -5.15 3.22 4.95; Si 1.45 -3.59 6.84; Si -5.35 4.52 -3.58; C -2.47 -0.83 7.45; Si 3.21 2.50 6.83; Si -7.19 3.47 -0.48; Si -6.47 1.96 4.32; Ni 0.29 -3.21 -7.38; C -0.29 -3.09 7.46; Si -6.93 3.73 1.85; Si -1.57 -4.32 -6.65; Si -3.81 -2.08 6.86; Ni 0.42 3.38 -7.37; Si 2.23 -4.29 -6.53; Si 0.31 1.13 -8.04; Si -2.10 4.02 6.78; C 1.46 3.04 7.44; C 2.75 -2.30 7.46; Si -1.62 -4.36 6.85; Si 6.27 -3.34 4.33; C 3.68 0.73 7.46; Si 0.99 4.79 6.84; Si 2.28 -2.14 -7.92; Ni 6.10 -4.24 -4.17; Si 4.50 -2.83 6.83; Si 5.41 0.19 6.84; Si -1.61 -2.13 -8.31; Si -5.36 2.32 -6.54; Ni -3.45 -3.27 -7.41; Si -3.50 1.20 -8.05; Ni -3.51 3.46 -7.38; C -4.67 1.44 7.43; Ni 4.18 -3.23 -7.18; Ni -5.39 0.11 -7.17; Si 4.10 1.15 -7.92; C -3.38 -3.85 7.46; Si -5.14 3.23 6.84; Si -1.52 4.48 -8.05; Si 0.57 0.10 9.33; Si -7.22 3.41 -5.10; Si -1.61 2.25 9.09; C -3.85 4.51 7.44; C 5.85 -1.59 7.47; Si 2.25 4.45 -8.31; Si -2.41 -0.80 9.36; Si 2.15 -0.07 -9.56; Si -0.29 -3.05 9.35; C -1.19 0.59 9.83; Si 6.09 -4.33 -6.52; Si 1.43 3.07 9.36; Si -1.80 0.05 -9.83; C 4.92 -4.61 7.42; Si 2.72 -2.28 9.38; C 0.94 -1.68 9.93; Si 3.73 0.76 9.38; Si 6.04 -2.08 -7.92; C 1.97 1.35 9.93; Si 0.27 -3.23 -9.75; Ni 0.21 0.92 -10.27; Si 0.39 3.18 -9.83; C -0.38 3.44 9.83; Si -4.56 1.44 9.33; C -2.02 -2.62 10.00; Ni 2.30 -2.24 -10.11; Si -3.39 -3.85 9.35; C -3.25 2.72 9.83; C -4.18 -0.40 9.93; C -6.90 3.75 7.46; C 4.10 -1.05 9.97; Si -3.52 -3.28 -9.75; Si -5.37 4.51 -8.32; Ni 3.97 1.11 -10.11; Ni -7.24 3.42 -7.44; Si 4.23 -3.23 -9.56; Si -3.42 3.51 -9.83; Ni -3.67 1.34 -10.27; Si -5.50 0.15 -9.56; Si -3.84 4.47 9.36; Ni -1.75 -2.17 -10.73; C 0.09 -4.85 10.00; C 3.09 -4.09 9.93; Si 5.86 -1.63 9.38; Si 0.50 -1.26 -11.15; C 2.82 4.33 10.00; Ni -1.37 4.49 -10.27; Si 2.10 1.86 -11.15; Si 4.88 -4.68 9.33; Si -1.61 2.25 -11.42; Ni 2.29 4.34 -10.73; Si -3.80 -0.77 -11.15; Si 4.10 -1.05 -11.04; C -6.29 2.00 9.93; Ni 6.04 -2.02 -10.11; Si -6.86 3.75 9.35; Si 2.59 -4.24 -11.15; C 6.23 -3.47 9.93; Si -1.61 -4.35 -11.37; Si -7.29 3.36 -9.75; Si -5.70 2.18 -11.15; Ni -5.36 4.58 -10.73; Si 6.09 -4.07 -11.15"}, "run_times": ["relaxations with the learned potential PET-MAD, which propose the guest's sites, 3 runs (96 to 212 atoms): 131 to 497 s each on 16 vCPUs (AMD EPYC, Intel Xeon).", "r²SCAN relaxation, 21 runs (96 to 212 atoms): 52 to 736 s each on 8 vCPUs (AMD EPYC, Intel Xeon).", "r²SCAN single point, with a search for lower electronic states, in the DFT code, 2 runs (96 atoms): 416 to 453 s each on 8 vCPUs (AMD EPYC, Intel Xeon).", "PBEsol stresses of the perfect crystal, for its lattice, in the DFT code (3 atoms): 6 s on 16 vCPUs (AMD EPYC).", "PBEsol single point, with a search for lower electronic states, in the DFT code, 2 runs (96 atoms): 225 to 324 s each on 8 vCPUs (AMD EPYC, Intel Xeon).", "RPBE stresses of the perfect crystal, for its lattice, in the DFT code (3 atoms): 6 s on 16 vCPUs (AMD EPYC).", "RPBE single point, with a search for lower electronic states, in the DFT code, 2 runs (96 atoms): 258 to 371 s each on 8 vCPUs (AMD EPYC, Intel Xeon).", "r²SCAN single point, with a search for lower electronic states, in the DFT code, 8 runs (212 atoms): 563 to 1,611 s each on 16 vCPUs (AMD EPYC, Intel Xeon).", "PBEsol single point, with a search for lower electronic states, in the DFT code, 2 runs (212 atoms): 362 to 421 s each on 16 vCPUs (AMD EPYC, Intel Xeon 6975P-C).", "RPBE single point, with a search for lower electronic states, in the DFT code, 2 runs (212 atoms): 365 to 666 s each on 16 vCPUs (Intel Xeon).", "r²SCAN relaxation, 6 runs (212 atoms): 579 to 1,027 s each on 16 vCPUs (AMD EPYC, Intel Xeon, Intel Xeon 6975P-C).", "r²SCAN single point, with a search for lower electronic states, in the DFT code (212 atoms): 2,021 s on 32 vCPUs (AMD EPYC).", "r²SCAN relaxation (212 atoms): 23 s on one H200.", "r²SCAN single point, with a search for lower electronic states, in the DFT code (212 atoms): 43 s on one H200.", "r²SCAN relaxation, 7 runs (212 atoms): 19 to 49 s each on one H100.", "r²SCAN single point, with a search for lower electronic states, in the DFT code, 4 runs (212 atoms): 40 to 112 s each on one H100.", "PBEsol single point, with a search for lower electronic states, in the DFT code, 2 runs (212 atoms): 28 to 61 s each on one H100.", "PBEsol single point, with a search for lower electronic states, in the DFT code (212 atoms): 25 s on one H200.", "RPBE single point, with a search for lower electronic states, in the DFT code, 2 runs (212 atoms): 24 to 75 s each on one H100.", "RPBE single point, with a search for lower electronic states, in the DFT code (212 atoms): 26 s on one H200."]}